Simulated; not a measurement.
{"formula": "Zr6CN2", "space_group": "P-31m", "property": "optical response and colour of a metal", "method": {"name": "r²SCAN", "program": "dft", "known_error": "In our tests on 21 metals, its reflectance near 633 nm missed the measured one by 4 percentage points in the median, but by 19 to 28 in copper, TiN and AuAl₂, and in an earlier test by 38 in VN."}, "notes": ["The spectrum is that of independent particles, without local fields or spin–orbit coupling. The free electrons' damping isn't calculated, but taken as 0.1 eV. The transitions between bands are smeared by 0.1 eV, and their lifetimes, which would smooth peaks and dips, are left out.", "A reflectance is a flat surface's at normal incidence, and the colour is that of its mirror reflection in daylight. They and ε are means over polarisations. The film is free-standing and has that mean ε, and the sunlight is AM1.5G. The sphere is far smaller than the wavelength, and a value for a range is a mean over photon energy.", "These are the figures of the magnetic order that is given, and can change much with that order. The plasma energy and colour can be far off if the moments are false.", "The lowest plasmon is taken as the first energy at which ε₁ rises through zero with an ε₂ under 2, or under 5 if that zero is sharp. The strongest peak of energy loss can lie far higher. Over 8 eV ε₁ often grazes zero, so the plasmon can be many eV wide, and another zero could have counted. Its energy hasn't been tested against measurement."], "caution": "The crystal's structure or ground state is in some doubt; see the notes after the results.", "structure": {"cell": {"a": 5.704, "c": 5.323}, "sites": [["Zr", "6k", 0.3351, 0, 0.2391], ["C", "1a", 0, 0, 0], ["N", "2c", "1/3", "2/3", 0]], "relaxed_in": "r²SCAN", "starting_structure": "a calculated one from the Alexandria database"}, "values": {"unscreened_plasma_energy_of_free_electrons_eV": 3.08, "polarisation_of_plasmon_and_onset": "none, as they are those of the mean ε", "lowest_plasmon_eV": 16.17, "interband_onset_eV": null, "reflectance_percent": {"450 nm": 40, "550 nm": 44, "633 nm": 48, "650 nm": 48}, "permittivity_at_633_nm": {"ε1": 2.7, "ε2": 16}, "interband_ε2": {"0.5 eV": 22, "0.75 eV": 26, "1 eV": 26, "1.25 eV": 20, "1.5 eV": 17, "2 eV": 16, "3 eV": 11, "5 eV": 8.9}, "colour_CIELAB": {"L*": 72, "a*": 2, "b*": 5, "C*": 5}, "sunlight_absorbed_by_an_opaque_piece_percent": 51, "daylight_through_a_10_nm_film_percent": 32, "width_of_hyperbolic_range_eV": 0.0, "absorption_of_a_small_sphere_in_water_um2_per_um3": {"400 to 700 nm": 16, "700 to 1350 nm": 6.3}, "mean_interband_ε2_from_800_to_2500_nm": 23}, "ground_state": {"method": "r²SCAN", "program": "dft", "energy_above_hull_meV_per_atom": 41, "magnetic_order": "ferromagnetic", "kind_of_order_is_decided_in_this_method": false}, "notes_on_the_results": {"notes": ["The mean ε₁ first rises through zero at 0.61 eV, but with an ε₂ of 28 that is too damped to count as a plasmon. The lowest zero that is sharp, or has little loss, is the plasmon at 16.17 eV.", "Up to 8 eV, the mean ε₂ of the transitions between bands has a local peak of 9.6 at 5.3 eV. It is already over 1 at 0.3 eV, the lowest energy that is looked at, so no onset is given. A clear window, in which it stays under 1 just above the plasmon, is looked for only where the plasmon lies under 5 eV.", "The absorption of a small sphere of it in water has no strong, clear peak between 0.5 and 5 eV, but rises to 39 μm² per μm³ by 5 eV. The sphere's plasmon needs ε₁ near −3.5 and a small ε₂.", "From 5.53 eV to 6.04 eV, ε₁ is negative for one polarisation and positive for another, and that is the widest of several such stretches. But to count as hyperbolic it has to be larger in size than ε₂ in both, and no such range is 0.05 eV wide. Within that stretch it comes nearest at 5.90 eV, where ε is −1.1 + 8.6i across c and 1.3 + 9.9i along c.", "The remaining notes are on the crystal's structure and ground state.", "The magnetic order is undecided, since a rougher run with opposed spins, which are slight within the atomic spheres, ended near or below parallel spins and wasn't followed up. DFT often gives a metal weak moments that the real one lacks, so this one's may not be real."]}, "run_times": {"this_property": ["r²SCAN single point with independent-particle optics (9 atoms, 768 k-points, 75 empty bands, spin-polarised): 15 min on 16 vCPUs (AMD EPYC)."]}}